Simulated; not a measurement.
{"material": "WSi₂ on H-terminated diamond(111)", "family": "contacts to diamond", "design": {"semiconductor": "diamond", "face": "(111)", "contact": "WSi2", "termination": "H"}, "name": "WSi₂ on H-terminated diamond(111)", "semiconductor": "diamond", "semiconductor_face": "(111)", "contact": "WSi2", "contact_structure": "MoSi₂ type", "contact_space_group": "I4/mmm", "spin": "none, so any magnetic order is left out", "terminating_element": "H", "segregated_element": null, "method": "Periodic cells of alternating semiconductor and contact, each with two interfaces and its own orientation of the contact, which takes the strain. The learned potential PET-MAD chose each cell's endings and arrangement. Our DFT code then relaxed all but the semiconductor's middle in r²SCAN (PAW, 480 eV). A barrier joins r²SCAN's Fermi level to the bulk's HSE06 band edges through the electrostatic potential in that middle, with spin–orbit coupling in the valence edge. It and the interface energy are means of the cell's two interfaces. The interface energy is against the bulk semiconductor and the strained contact, whose strain energy is the learned potential's, at the chemical potentials given, which are in the middle of any range that is left free, and against the pure element for any added atoms. That with no reservoir has each cell at the potentials that favour it least, of those that the two crystals allow. A relaxation has settled once its forces are under 0.12 eV/Å and the next step promises under 0.03 eV, or once they are under 0.35 eV/Å and two steps have gained under 0.03 eV.", "check_against_measurements": {"summary": "This method failed its comparison with measurements on such contacts. Against published hole barriers of 38 contacts on bare or terminated diamond, it was 0.62 eV off (root mean square), and 0.31 eV too high on average. The difference between two contacts or terminations was 0.66 eV off, which ties with the 0.67 eV of predicting none. Compounds and interface energies are unchecked. That comparison came before terminated faces were made to keep their order, and a rerun of most of those cases was no better. The calculated gap is 5.30 eV, against a measured 5.47 (as quoted by Baumann and Nemanich, Journal of Applied Physics 83, 2072, 1998). So these values are this method's, and aren't known to be a real contact's.", "properties": {}}, "notes": ["every interface is clean and at 0 K; the search lets the outer 3 to 4 Å of each crystal mix, which for a reactive metal can take up most or all of the contact, as that may be only 11 Å thick", "the search is short and can miss the lowest arrangement, and the barriers have no image lowering or band bending", "the k-mesh is shifted to leave out the zone's centre, so states at a band's very edge aren't sampled; a negative barrier means that the Fermi level lies in the band, and its size is rough", "VASP supplied the band edges' small steps from the k-mesh to the true extrema, and the spin–orbit shift", "each face has one terminating atom for each of its outer atoms, and the search favoured arrangements that keep that layer on it under the contact"], "caution": "Some of these results are doubtful; see the notes after them.", "electron_barrier_eV": 4.8, "hole_barrier_eV": 0.5, "hse06_band_gap_eV": 5.3, "interface_energy_J_per_m2": 1.41, "interface_energy_with_no_reservoir_J_per_m2": 1.51, "values_are": "means over the cells", "cells_without_a_result": 0, "barrier_standard_error_eV": 0.07, "barrier_standard_error_is": "from the 0.14 eV by which such a contact's cells usually scatter", "chemical_potentials_against_the_elements_eV": {"C": 0.0, "W": -0.47, "Si": -0.23}, "cells": [{"contact_face": "(001)", "contact_strains_percent": [-0.2, -4.0], "area_angstrom2": 49.4, "formula": "C198H18Si40W20", "electron_barrier_eV": 4.81, "hole_barrier_eV": 0.49, "interface_energy_J_per_m2": 1.74, "k_mesh": [6, 2, 1], "largest_force_eV_per_angstrom": 0.058, "relaxation_settled": true, "thickest_mixed_layer_angstrom": 0.0, "contact_atoms": 60, "contact_atoms_over_3.6_angstrom_from_the_semiconductors": 60, "structure_from_the_learned_potential": {"lattice_angstrom": [[0.0, 4.361, 0.0], [-11.33, -2.18, 0.0], [-2.277, -0.372, 43.554]], "species": ["Si", "Si", "Si", "Si", "Si", "W", "W", "W", "W", "W", "Si", "Si", "Si", "Si", "Si", "H", "H", "H", "H", "H", "H", "H", "H", "H", "C", "C", "C", "C", "C", "C", "C", "C", "C", "C", "C", "C", "C", "C", "C", "C", "C", "C", "C", "C", "C", "C", "C", "C", "C", "C", "C", "C", "C", "C", "C", "C", "C", "C", "C", "C", "C", "C", "C", "C", "C", "C", "C", "C", "C", "C", "C", "C", "C", "C", "C", "C", "C", "C", "C", "C", "C", "C", "C", "C", "C", "C", "C", "C", "C", "C", "C", "C", "C", "C", "C", "C", "C", "C", "C", "C", "C", "C", "C", "C", "C", "C", "C", "C", "C", "C", "C", "C", "C", "C", "C", "C", "C", "C", "C", "C", "C", "C", "C", "C", "C", "C", "C", "C", "C", "C", "C", "C", "C", "C", "C", "C", "C", "C", "C", "C", "C", "C", "C", "C", "C", "C", "C", "C", "C", "C", "C", "C", "C", "C", "C", "C", "C", "C", "C", "C", "C", "C", "C", "C", "C", "C", "C", "C", "C", "C", "C", "C", "C", "C", "C", "C", "C", "C", "C", "C", "C", "C", "C", "C", "C", "C", "C", "C", "C", "C", "C", "C", "C", "C", "C", "C", "C", "C", "C", "C", "C", "C", "C", "C", "C", "C", "C", "C", "C", "C", "C", "C", "C", "C", "C", "C", "C", "C", "C", "C", "C", "C", "H", "H", "H", "H", "H", "H", "H", "H", "H", "Si", "Si", "Si", "Si", "Si", "W", "W", "W", "W", "W", "Si", "Si", "Si", "Si", "Si", "Si", "Si", "Si", "Si", "Si", "W", "W", "W", "W", "W", "Si", "Si", "Si", "Si", "Si", "Si", "Si", "Si", "Si", "Si", "W", "W", "W", "W", "W", "Si", "Si", "Si", "Si", "Si"], "cartesian_positions_angstrom": [[-6.061, 3.134, -17.19], [-3.795, 0.953, -17.191], [-1.529, 3.134, -17.19], [-8.327, 0.953, -17.19], [-10.593, -1.227, -17.19], [-8.328, -1.226, -15.937], [-3.796, 3.134, -15.938], [-1.53, 0.955, -15.937], [-10.594, 0.954, -15.937], [-6.062, 0.955, -15.937], [-6.058, 3.138, -14.621], [-1.526, 3.138, -14.621], [-3.792, 0.955, -14.622], [-8.325, 0.956, -14.62], [-10.589, -1.225, -14.619], [-3.767, 2.184, -11.607], [-2.513, -0.001, -11.605], [-5.029, -0.01, -11.598], [-7.552, -0.009, -11.603], [-6.286, 2.164, -11.606], [-11.321, 2.176, -11.604], [-10.06, 0.003, -11.608], [-1.247, 2.176, -11.595], [-8.811, 2.183, -11.604], [-3.769, 2.183, -10.507], [-2.512, 0.001, -10.506], [-5.028, -0.002, -10.499], [-6.288, 2.174, -10.507], [-7.551, -0.004, -10.504], [-11.321, 2.177, -10.505], [-1.253, 2.178, -10.496], [-10.062, 0.002, -10.509], [-8.809, 2.18, -10.505], [-5.031, 2.903, -10.018], [-3.769, 0.73, -10.017], [-10.066, -1.451, -10.02], [-6.29, 0.721, -10.018], [-1.25, 0.722, -10.019], [-7.547, -1.459, -10.02], [-2.511, 2.909, -10.019], [-8.806, 0.727, -10.017], [-11.321, 0.723, -10.019], [-3.772, 0.73, -8.472], [-5.026, 2.909, -8.474], [-6.287, 0.724, -8.474], [-8.807, 0.73, -8.471], [-1.256, 0.733, -8.475], [-10.064, -1.452, -8.475], [-7.548, 2.91, -8.476], [-2.511, 2.91, -8.474], [-11.33, 0.728, -8.474], [-11.324, -0.726, -7.962], [-6.287, -0.729, -7.96], [-2.514, 1.457, -7.959], [-3.769, 3.638, -7.958], [-5.031, 1.455, -7.96], [-1.255, 3.641, -7.959], [-8.805, -0.724, -7.96], [-7.544, 1.456, -7.963], [-10.069, 1.454, -7.961], [-6.29, -0.729, -6.419], [-11.328, -0.724, -6.42], [-3.773, 3.638, -6.417], [-1.253, 3.637, -6.417], [-2.516, 1.455, -6.418], [-5.031, 1.455, -6.419], [-8.808, -0.726, -6.418], [-7.55, 1.45, -6.42], [-10.067, 1.455, -6.419], [-5.033, 0.002, -5.907], [-8.806, 2.18, -5.908], [-3.773, 2.184, -5.908], [-10.068, 0.0, -5.908], [-7.548, -0.003, -5.904], [-11.323, -2.177, -5.907], [-2.513, 0.002, -5.905], [-6.292, 2.178, -5.906], [-1.257, 2.183, -5.905], [-8.811, 2.183, -4.37], [-3.778, 2.183, -4.37], [-5.035, 0.005, -4.37], [-7.552, 0.0, -4.366], [-10.069, 0.003, -4.37], [-6.293, 2.184, -4.367], [-2.515, 0.004, -4.367], [-11.33, -2.177, -4.369], [-1.258, 2.185, -4.366], [-5.035, 2.912, -3.854], [-2.518, 2.911, -3.855], [-3.776, 0.729, -3.854], [0.003, 2.911, -3.854], [-1.257, 0.731, -3.853], [-8.81, 0.73, -3.854], [-10.069, -1.452, -3.855], [-6.294, 0.73, -3.854], [-7.552, -1.453, -3.853], [-5.036, 2.907, -2.313], [-2.518, 2.907, -2.313], [-3.777, 0.727, -2.313], [0.0, 2.907, -2.313], [-1.259, 0.727, -2.313], [-8.812, 0.727, -2.313], [-10.071, -1.454, -2.313], [-6.294, 0.727, -2.313], [-7.553, -1.454, -2.313], [-3.777, -0.727, -1.799], [-1.259, 3.634, -1.799], [-2.518, 1.454, -1.799], [-10.071, 1.454, -1.799], [0.0, 1.454, -1.799], [-7.553, 1.454, -1.799], [-8.812, -0.727, -1.799], [-5.036, 1.454, -1.799], [-6.294, -0.727, -1.799], [-3.777, -0.727, -0.257], [-1.259, 3.634, -0.257], [-2.518, 1.454, -0.257], [-10.071, 1.454, -0.257], [0.0, 1.454, -0.257], [-7.553, 1.454, -0.257], [-8.812, -0.727, -0.257], [-5.036, 1.454, -0.257], [-6.294, -0.727, -0.257], [-2.518, 0.0, 0.257], [0.0, 4.361, 0.257], [-1.259, 2.18, 0.257], [-8.812, 2.18, 0.257], [-10.071, 0.0, 0.257], [-6.294, 2.18, 0.257], [-7.553, 0.0, 0.257], [-3.777, 2.18, 0.257], [-5.036, 0.0, 0.257], [-2.518, 0.0, 1.799], [0.0, 4.361, 1.799], [-1.259, 2.18, 1.799], [-8.812, 2.18, 1.799], [-10.071, 0.0, 1.799], [-6.294, 2.18, 1.799], [-7.553, 0.0, 1.799], [-3.777, 2.18, 1.799], [-5.036, 0.0, 1.799], [-1.259, 0.727, 2.313], [-10.071, -1.454, 2.313], [0.0, 2.907, 2.313], [-7.553, -1.454, 2.313], [-8.812, 0.727, 2.313], [-5.036, 2.907, 2.313], [-6.294, 0.727, 2.313], [-2.518, 2.907, 2.313], [-3.777, 0.727, 2.313], [-1.258, 0.73, 3.853], [-10.073, -1.452, 3.853], [-0.004, 2.908, 3.854], [-7.558, -1.449, 3.854], [-8.816, 0.73, 3.854], [-5.035, 2.911, 3.855], [-6.296, 0.729, 3.855], [-2.517, 2.909, 3.854], [-3.777, 0.732, 3.854], [-7.556, 1.457, 4.367], [-6.296, -0.726, 4.368], [-3.775, 3.639, 4.366], [-2.516, 1.456, 4.368], [-10.076, 1.456, 4.368], [-1.259, 3.638, 4.367], [-0.0, 1.455, 4.369], [-8.817, -0.723, 4.367], [-5.037, 1.457, 4.368], [-7.556, 1.457, 5.906], [-6.296, -0.724, 5.907], [-3.775, 3.635, 5.904], [-10.07, 1.456, 5.906], [-8.813, -0.722, 5.904], [-5.036, 1.457, 5.908], [-1.257, 3.638, 5.905], [-2.515, 1.458, 5.905], [-0.0, 1.454, 5.905], [-8.813, 2.186, 6.419], [-6.297, 2.182, 6.42], [-7.554, 0.003, 6.419], [-5.034, 0.001, 6.419], [-2.517, 0.004, 6.418], [-10.073, 0.002, 6.418], [-3.774, 2.182, 6.419], [-11.328, 2.182, 6.419], [-1.256, 2.185, 6.42], [-7.558, 0.001, 7.96], [-6.296, 2.183, 7.963], [-8.814, 2.183, 7.96], [-3.78, 2.178, 7.961], [-2.517, -0.002, 7.96], [-5.038, 0.003, 7.962], [-10.072, -0.001, 7.96], [-0.002, 4.362, 7.96], [-1.26, 2.18, 7.963], [-6.299, 0.728, 8.472], [-1.261, 0.727, 8.474], [-3.776, 0.724, 8.474], [-2.521, 2.906, 8.474], [-7.556, 2.909, 8.47], [-5.036, 2.91, 8.473], [-8.815, 0.73, 8.472], [-10.074, -1.454, 8.472], [-11.33, 0.728, 8.472], [-6.292, 0.731, 10.016], [-5.038, 2.907, 10.018], [-3.776, 0.722, 10.02], [-7.551, -1.455, 10.014], [-1.257, 0.729, 10.018], [-2.517, 2.903, 10.019], [-8.811, 0.72, 10.016], [0.0, 2.908, 10.016], [-10.07, -1.455, 10.016], [-2.518, 1.45, 10.505], [-6.295, -0.724, 10.5], [-7.554, 1.453, 10.503], [-5.032, 1.454, 10.508], [0.002, 1.454, 10.502], [-3.776, -0.732, 10.506], [-10.067, 1.451, 10.504], [-8.81, -0.734, 10.505], [-1.259, 3.635, 10.503], [-2.504, 1.445, 11.603], [-6.286, -0.727, 11.598], [-7.539, 1.458, 11.602], [-5.023, 1.45, 11.606], [0.005, 1.458, 11.601], [-3.772, -0.729, 11.606], [-10.054, 1.446, 11.603], [-8.813, -0.74, 11.604], [-1.259, 3.629, 11.603], [-10.598, -1.596, 14.566], [-8.334, 0.584, 14.568], [-6.067, 2.764, 14.568], [-1.536, 2.764, 14.568], [-3.802, 0.584, 14.569], [-1.54, 0.584, 15.892], [-6.072, 0.584, 15.892], [-10.604, 0.585, 15.892], [-8.337, -1.596, 15.892], [-3.806, 2.765, 15.893], [-10.603, -1.597, 17.139], [-8.337, 0.583, 17.14], [-6.071, 2.763, 17.14], [-1.539, 2.763, 17.14], [-3.805, 0.583, 17.14], [-10.604, 0.584, 18.458], [-8.338, -1.597, 18.458], [-3.806, 2.764, 18.459], [-1.54, 0.584, 18.458], [-6.072, 0.584, 18.458], [-1.541, 2.765, 19.784], [-10.605, -1.596, 19.784], [-6.073, 2.765, 19.784], [-3.807, 0.585, 19.784], [-8.339, 0.585, 19.784], [-10.604, 0.584, 21.08], [-8.338, -1.597, 21.08], [-3.806, 2.764, 21.08], [-1.54, 0.584, 21.08], [-6.072, 0.584, 21.08], [-1.54, 2.764, 22.421], [-10.604, -1.597, 22.421], [-6.072, 2.764, 22.421], [-3.806, 0.583, 22.421], [-8.338, 0.583, 22.421], [-3.808, 2.765, 23.721], [-1.542, 0.584, 23.721], [-8.34, -1.596, 23.721], [-6.074, 0.584, 23.721], [-10.606, 0.584, 23.721], [-1.541, 2.763, 25.041], [-10.604, -1.597, 25.041], [-6.072, 2.763, 25.04], [-3.806, 0.583, 25.041], [-8.339, 0.583, 25.041]]}, "structure_relaxed_in_r2scan": {"lattice_angstrom": [[0.0, 4.361, 0.0], [-11.33, -2.18, 0.0], [-2.278, -0.37, 43.421]], "species": ["Si", "Si", "Si", "Si", "Si", "W", "W", "W", "W", "W", "Si", "Si", "Si", "Si", "Si", "H", "H", "H", "H", "H", "H", "H", "H", "H", "C", "C", "C", "C", "C", "C", "C", "C", "C", "C", "C", "C", "C", "C", "C", "C", "C", "C", "C", "C", "C", "C", "C", "C", "C", "C", "C", "C", "C", "C", "C", "C", "C", "C", "C", "C", "C", "C", "C", "C", "C", "C", "C", "C", "C", "C", "C", "C", "C", "C", "C", "C", "C", "C", "C", "C", "C", "C", "C", "C", "C", "C", "C", "C", "C", "C", "C", "C", "C", "C", "C", "C", "C", "C", "C", "C", "C", "C", "C", "C", "C", "C", "C", "C", "C", "C", "C", "C", "C", "C", "C", "C", "C", "C", "C", "C", "C", "C", "C", "C", "C", "C", "C", "C", "C", "C", "C", "C", "C", "C", "C", "C", "C", "C", "C", "C", "C", "C", "C", "C", "C", "C", "C", "C", "C", "C", "C", "C", "C", "C", "C", "C", "C", "C", "C", "C", "C", "C", "C", "C", "C", "C", "C", "C", "C", "C", "C", "C", "C", "C", "C", "C", "C", "C", "C", "C", "C", "C", "C", "C", "C", "C", "C", "C", "C", "C", "C", "C", "C", "C", "C", "C", "C", "C", "C", "C", "C", "C", "C", "C", "C", "C", "C", "C", "C", "C", "C", "C", "C", "C", "C", "C", "C", "C", "C", "C", "C", "C", "H", "H", "H", "H", "H", "H", "H", "H", "H", "Si", "Si", "Si", "Si", "Si", "W", "W", "W", "W", "W", "Si", "Si", "Si", "Si", "Si", "Si", "Si", "Si", "Si", "Si", "W", "W", "W", "W", "W", "Si", "Si", "Si", "Si", "Si", "Si", "Si", "Si", "Si", "Si", "W", "W", "W", "W", "W", "Si", "Si", "Si", "Si", "Si"], "cartesian_positions_angstrom": [[-6.059, 3.134, -17.093], [-3.793, 0.953, -17.092], [-1.527, 3.134, -17.093], [-8.325, 0.953, -17.093], [-10.591, -1.227, -17.092], [-8.325, -1.227, -15.831], [-3.793, 3.134, -15.83], [-1.527, 0.954, -15.831], [-10.591, 0.953, -15.83], [-6.059, 0.953, -15.83], [-6.059, 3.134, -14.498], [-1.528, 3.135, -14.499], [-3.793, 0.952, -14.497], [-8.326, 0.953, -14.497], [-10.59, -1.227, -14.497], [-3.778, 2.179, -11.62], [-2.519, 0.001, -11.62], [-5.036, 0.001, -11.62], [-7.555, 0.002, -11.622], [-6.295, 2.184, -11.622], [-11.329, 2.182, -11.621], [-10.07, -0.001, -11.622], [-1.26, 2.184, -11.62], [-8.813, 2.18, -11.621], [-3.778, 2.181, -10.516], [-2.518, 0.001, -10.517], [-5.037, 0.001, -10.516], [-6.296, 2.181, -10.518], [-7.554, 0.0, -10.518], [-11.33, 2.18, -10.517], [-1.259, 2.181, -10.516], [-10.07, 0.001, -10.518], [-8.813, 2.181, -10.518], [-5.037, 2.908, -10.031], [-3.778, 0.727, -10.031], [-10.072, -1.452, -10.031], [-6.296, 0.728, -10.031], [-1.259, 0.728, -10.031], [-7.554, -1.453, -10.031], [-2.519, 2.908, -10.03], [-8.812, 0.728, -10.031], [-11.33, 0.727, -10.031], [-3.778, 0.727, -8.481], [-5.036, 2.908, -8.481], [-6.295, 0.726, -8.481], [-8.812, 0.727, -8.481], [-1.26, 0.728, -8.481], [-10.072, -1.454, -8.481], [-7.555, 2.908, -8.481], [-2.518, 2.907, -8.48], [-11.331, 0.727, -8.48], [-11.331, -0.726, -7.969], [-6.296, -0.727, -7.968], [-2.52, 1.454, -7.968], [-3.778, 3.635, -7.968], [-5.038, 1.455, -7.968], [-1.261, 3.636, -7.968], [-8.815, -0.726, -7.968], [-7.554, 1.455, -7.969], [-10.072, 1.454, -7.968], [-6.295, -0.726, -6.426], [-11.33, -0.726, -6.426], [-3.778, 3.634, -6.425], [-1.259, 3.635, -6.425], [-2.518, 1.454, -6.425], [-5.036, 1.454, -6.425], [-8.812, -0.726, -6.426], [-7.554, 1.454, -6.426], [-10.072, 1.454, -6.426], [-5.037, 0.001, -5.911], [-8.814, 2.181, -5.912], [-3.778, 2.181, -5.912], [-10.072, 0.0, -5.912], [-7.554, 0.001, -5.911], [-11.331, -2.179, -5.912], [-2.519, 0.001, -5.911], [-6.296, 2.182, -5.912], [-1.26, 2.182, -5.911], [-8.812, 2.181, -4.369], [-3.777, 2.18, -4.369], [-5.035, 0.0, -4.368], [-7.553, 0.0, -4.368], [-10.07, 0.0, -4.369], [-6.294, 2.181, -4.369], [-2.517, 0.0, -4.369], [-11.33, -2.181, -4.369], [-1.259, 2.181, -4.368], [-5.036, 2.908, -3.855], [-2.519, 2.908, -3.855], [-3.777, 0.727, -3.855], [-0.0, 2.908, -3.855], [-1.259, 0.728, -3.855], [-8.813, 0.728, -3.855], [-10.072, -1.453, -3.855], [-6.295, 0.728, -3.855], [-7.554, -1.453, -3.855], [-5.036, 2.907, -2.313], [-2.518, 2.907, -2.313], [-3.777, 0.727, -2.313], [0.0, 2.907, -2.313], [-1.259, 0.727, -2.313], [-8.812, 0.727, -2.313], [-10.071, -1.454, -2.313], [-6.294, 0.727, -2.313], [-7.553, -1.454, -2.313], [-3.777, -0.727, -1.799], [-1.259, 3.634, -1.799], [-2.518, 1.454, -1.799], [-10.071, 1.454, -1.799], [0.0, 1.454, -1.799], [-7.553, 1.454, -1.799], [-8.812, -0.727, -1.799], [-5.036, 1.454, -1.799], [-6.294, -0.727, -1.799], [-3.777, -0.727, -0.257], [-1.259, 3.634, -0.257], [-2.518, 1.454, -0.257], [-10.071, 1.454, -0.257], [0.0, 1.454, -0.257], [-7.553, 1.454, -0.257], [-8.812, -0.727, -0.257], [-5.036, 1.454, -0.257], [-6.294, -0.727, -0.257], [-2.518, 0.0, 0.257], [0.0, 4.361, 0.257], [-1.259, 2.18, 0.257], [-8.812, 2.18, 0.257], [-10.071, 0.0, 0.257], [-6.294, 2.18, 0.257], [-7.553, 0.0, 0.257], [-3.777, 2.18, 0.257], [-5.036, 0.0, 0.257], [-2.518, 0.0, 1.799], [0.0, 4.361, 1.799], [-1.259, 2.18, 1.799], [-8.812, 2.18, 1.799], [-10.071, 0.0, 1.799], [-6.294, 2.18, 1.799], [-7.553, 0.0, 1.799], [-3.777, 2.18, 1.799], [-5.036, 0.0, 1.799], [-1.259, 0.727, 2.313], [-10.071, -1.454, 2.313], [0.0, 2.907, 2.313], [-7.553, -1.454, 2.313], [-8.812, 0.727, 2.313], [-5.036, 2.907, 2.313], [-6.294, 0.727, 2.313], [-2.518, 2.907, 2.313], [-3.777, 0.727, 2.313], [-1.258, 0.726, 3.855], [-10.07, -1.454, 3.855], [0.001, 2.907, 3.855], [-7.553, -1.454, 3.855], [-8.811, 0.726, 3.855], [-5.035, 2.907, 3.855], [-6.294, 0.726, 3.855], [-2.517, 2.906, 3.855], [-3.777, 0.726, 3.855], [-7.553, 1.453, 4.369], [-6.295, -0.727, 4.369], [-3.777, 3.634, 4.369], [-2.518, 1.453, 4.369], [-10.071, 1.453, 4.369], [-1.259, 3.634, 4.369], [0.0, 1.453, 4.369], [-8.812, -0.727, 4.369], [-5.036, 1.454, 4.369], [-7.552, 1.453, 5.911], [-6.293, -0.728, 5.912], [-3.776, 3.633, 5.912], [-10.069, 1.453, 5.912], [-8.811, -0.727, 5.912], [-5.034, 1.453, 5.912], [-1.258, 3.633, 5.912], [-2.517, 1.453, 5.912], [0.001, 1.452, 5.912], [-8.811, 2.18, 6.425], [-6.294, 2.18, 6.426], [-7.552, -0.0, 6.426], [-5.035, -0.0, 6.426], [-2.518, -0.0, 6.425], [-10.071, -0.0, 6.425], [-3.776, 2.18, 6.425], [-11.329, 2.18, 6.425], [-1.258, 2.18, 6.426], [-7.552, -0.0, 7.968], [-6.292, 2.18, 7.968], [-8.81, 2.18, 7.968], [-3.776, 2.18, 7.968], [-2.516, -0.001, 7.968], [-5.034, -0.0, 7.968], [-10.069, -0.001, 7.968], [0.002, 4.36, 7.968], [-1.258, 2.18, 7.968], [-6.293, 0.727, 8.481], [-1.258, 0.726, 8.48], [-3.775, 0.726, 8.481], [-2.517, 2.907, 8.48], [-7.552, 2.907, 8.481], [-5.034, 2.908, 8.481], [-8.811, 0.727, 8.481], [-10.07, -1.454, 8.481], [-11.328, 0.726, 8.48], [-6.293, 0.727, 10.031], [-5.034, 2.907, 10.031], [-3.776, 0.726, 10.031], [-7.552, -1.454, 10.031], [-1.258, 0.726, 10.031], [-2.516, 2.906, 10.031], [-8.812, 0.727, 10.031], [-0.0, 2.907, 10.03], [-10.071, -1.454, 10.03], [-2.517, 1.452, 10.518], [-6.294, -0.727, 10.516], [-7.553, 1.453, 10.516], [-5.034, 1.453, 10.517], [-0.0, 1.453, 10.517], [-3.775, -0.728, 10.517], [-10.071, 1.453, 10.516], [-8.812, -0.727, 10.517], [-1.259, 3.634, 10.517], [-2.519, 1.453, 11.622], [-6.294, -0.729, 11.62], [-7.555, 1.451, 11.62], [-5.034, 1.453, 11.621], [0.001, 1.451, 11.621], [-3.776, -0.726, 11.621], [-10.072, 1.455, 11.62], [-8.812, -0.725, 11.62], [-1.259, 3.631, 11.621], [-10.603, -1.597, 14.508], [-8.339, 0.583, 14.508], [-6.071, 2.762, 14.509], [-1.54, 2.762, 14.509], [-3.806, 0.583, 14.507], [-1.54, 0.583, 15.844], [-6.072, 0.583, 15.844], [-10.604, 0.583, 15.844], [-8.338, -1.598, 15.843], [-3.806, 2.763, 15.844], [-10.604, -1.598, 17.105], [-8.338, 0.583, 17.105], [-6.072, 2.763, 17.106], [-1.54, 2.763, 17.106], [-3.806, 0.583, 17.105], [-10.604, 0.583, 18.408], [-8.338, -1.598, 18.408], [-3.806, 2.763, 18.408], [-1.54, 0.583, 18.408], [-6.072, 0.583, 18.408], [-1.54, 2.763, 19.746], [-10.604, -1.598, 19.745], [-6.072, 2.763, 19.746], [-3.806, 0.583, 19.745], [-8.338, 0.583, 19.745], [-10.604, 0.583, 21.052], [-8.338, -1.598, 21.052], [-3.806, 2.763, 21.052], [-1.54, 0.583, 21.052], [-6.072, 0.583, 21.052], [-1.54, 2.763, 22.384], [-10.604, -1.597, 22.384], [-6.072, 2.763, 22.384], [-3.806, 0.583, 22.384], [-8.338, 0.583, 22.384], [-3.806, 2.764, 23.69], [-1.54, 0.583, 23.69], [-8.338, -1.597, 23.69], [-6.072, 0.583, 23.69], [-10.604, 0.583, 23.69], [-1.54, 2.764, 25.027], [-10.604, -1.597, 25.027], [-6.072, 2.764, 25.027], [-3.806, 0.583, 25.027], [-8.338, 0.583, 25.027]]}}, {"contact_face": "(101)", "contact_strains_percent": [4.5, 3.3], "area_angstrom2": 43.9, "formula": "C144H16Si30W12", "electron_barrier_eV": 4.86, "hole_barrier_eV": 0.44, "interface_energy_J_per_m2": 1.14, "k_mesh": [4, 4, 1], "largest_force_eV_per_angstrom": 0.174, "relaxation_settled": true, "thickest_mixed_layer_angstrom": 0.0, "contact_atoms": 42, "contact_atoms_over_3.6_angstrom_from_the_semiconductors": 42, "structure_from_the_learned_potential": {"lattice_angstrom": [[-1.259, 6.541, 0.0], [-6.294, -2.18, 0.0], [2.74, 0.187, 38.224]], "species": ["Si", "Si", "Si", "W", "W", "W", "Si", "Si", "Si", "Si", "Si", "Si", "H", "H", "H", "H", "H", "H", "H", "H", "C", "C", "C", "C", "C", "C", "C", "C", "C", "C", "C", "C", "C", "C", "C", "C", "C", "C", "C", "C", "C", "C", "C", "C", "C", "C", "C", "C", "C", "C", "C", "C", "C", "C", "C", "C", "C", "C", "C", "C", "C", "C", "C", "C", "C", "C", "C", "C", "C", "C", "C", "C", "C", "C", "C", "C", "C", "C", "C", "C", "C", "C", "C", "C", "C", "C", "C", "C", "C", "C", "C", "C", "C", "C", "C", "C", "C", "C", "C", "C", "C", "C", "C", "C", "C", "C", "C", "C", "C", "C", "C", "C", "C", "C", "C", "C", "C", "C", "C", "C", "C", "C", "C", "C", "C", "C", "C", "C", "C", "C", "C", "C", "C", "C", "C", "C", "C", "C", "C", "C", "C", "C", "C", "C", "C", "C", "C", "C", "C", "C", "C", "C", "C", "C", "C", "C", "C", "C", "C", "C", "C", "C", "C", "C", "H", "H", "H", "H", "H", "H", "H", "H", "Si", "Si", "Si", "Si", "Si", "Si", "W", "W", "W", "Si", "Si", "Si", "Si", "Si", "Si", "W", "W", "W", "Si", "Si", "Si", "Si", "Si", "Si", "W", "W", "W", "Si", "Si", "Si"], "cartesian_positions_angstrom": [[-6.612, 2.464, -15.865], [-2.042, 1.728, -15.803], [-3.688, -1.122, -15.803], [-4.166, 3.04, -14.923], [-5.887, 0.057, -14.919], [-2.508, 5.909, -14.878], [-1.582, 3.537, -14.018], [-6.284, 4.113, -14.018], [-3.635, 0.745, -13.976], [-0.164, 0.957, -12.8], [-3.342, 4.169, -12.796], [-2.182, -0.097, -12.392], [-6.286, 0.719, -9.552], [-1.26, 0.721, -9.548], [-5.024, 2.922, -9.553], [-1.263, 5.091, -9.557], [-3.767, 0.728, -9.551], [-3.768, 5.092, -9.551], [-2.522, 2.906, -9.554], [-5.031, -1.448, -9.543], [-6.29, 0.726, -8.452], [-1.262, 0.725, -8.45], [-5.036, 2.912, -8.453], [-3.773, 0.726, -8.452], [-3.774, 5.088, -8.453], [-1.26, 5.084, -8.456], [-2.52, 2.909, -8.454], [-5.034, -1.451, -8.444], [-1.258, 3.63, -7.968], [-6.297, 3.633, -7.969], [-3.777, 3.636, -7.966], [-3.771, -0.727, -7.967], [-5.032, 1.457, -7.969], [-2.516, 1.457, -7.962], [-2.516, 5.813, -7.966], [-6.297, -0.728, -7.965], [-1.259, 3.637, -6.422], [-2.52, 1.454, -6.417], [-6.292, 3.636, -6.422], [-3.781, -0.728, -6.423], [-3.774, 3.634, -6.419], [-5.034, 1.456, -6.424], [-2.518, 5.815, -6.42], [-6.292, -0.73, -6.421], [-6.293, 2.181, -5.908], [-5.037, 0.002, -5.905], [-5.034, 4.361, -5.906], [-1.257, 2.182, -5.912], [-2.521, -0.002, -5.91], [-3.778, 2.181, -5.905], [-6.293, -2.182, -5.908], [-2.516, 4.362, -5.907], [-6.295, 2.182, -4.365], [-2.52, 0.005, -4.369], [-5.031, 4.358, -4.365], [-5.038, 0.0, -4.365], [-1.258, 2.179, -4.37], [-6.292, -2.181, -4.37], [-2.52, 4.362, -4.369], [-3.774, 2.182, -4.368], [-5.033, -1.456, -3.856], [-6.296, 0.727, -3.852], [-3.775, 5.093, -3.855], [-3.78, 0.73, -3.855], [-5.033, 2.904, -3.854], [-1.262, 5.088, -3.854], [-1.257, 0.724, -3.855], [-2.516, 2.908, -3.854], [-5.036, -1.454, -2.313], [-6.294, 0.727, -2.313], [-3.777, 5.088, -2.313], [-3.777, 0.727, -2.313], [-5.036, 2.907, -2.313], [-1.259, 5.088, -2.313], [-1.259, 0.727, -2.313], [-2.518, 2.907, -2.313], [-3.777, -0.727, -1.799], [-5.036, 1.454, -1.799], [-2.518, 5.814, -1.799], [-2.518, 1.454, -1.799], [-3.777, 3.634, -1.799], [-6.294, 3.634, -1.799], [-6.294, -0.727, -1.799], [-1.259, 3.634, -1.799], [-3.777, -0.727, -0.257], [-5.036, 1.454, -0.257], [-2.518, 5.814, -0.257], [-2.518, 1.454, -0.257], [-3.777, 3.634, -0.257], [-6.294, 3.634, -0.257], [-6.294, -0.727, -0.257], [-1.259, 3.634, -0.257], [-2.518, 0.0, 0.257], [-3.777, 2.18, 0.257], [-6.294, -2.18, 0.257], [-1.259, 2.18, 0.257], [-2.518, 4.361, 0.257], [-5.036, 4.361, 0.257], [-5.036, 0.0, 0.257], [-6.294, 2.18, 0.257], [-2.518, 0.0, 1.799], [-3.777, 2.18, 1.799], [-6.294, -2.18, 1.799], [-1.259, 2.18, 1.799], [-2.518, 4.361, 1.799], [-5.036, 4.361, 1.799], [-5.036, 0.0, 1.799], [-6.294, 2.18, 1.799], [-1.259, 0.727, 2.313], [-2.518, 2.907, 2.313], [-5.036, -1.454, 2.313], [-6.294, 0.727, 2.313], [-1.259, 5.088, 2.313], [-3.777, 5.088, 2.313], [-3.777, 0.727, 2.313], [-5.036, 2.907, 2.313], [-1.257, 0.726, 3.855], [-2.519, 2.906, 3.853], [-5.034, -1.455, 3.853], [-6.294, 0.731, 3.855], [-1.261, 5.089, 3.853], [-3.781, 5.086, 3.854], [-3.778, 0.73, 3.853], [-5.031, 2.906, 3.856], [-6.294, 3.632, 4.367], [-2.517, 1.452, 4.368], [-1.262, 3.635, 4.365], [-3.778, -0.723, 4.367], [-3.774, 3.634, 4.368], [-6.292, -0.725, 4.365], [-5.035, 1.452, 4.37], [-2.521, 5.814, 4.366], [-6.293, 3.634, 5.907], [-1.261, 3.63, 5.906], [-2.514, 1.457, 5.909], [-3.777, -0.73, 5.908], [-3.773, 3.632, 5.906], [-5.038, 1.455, 5.908], [-6.292, -0.732, 5.907], [-2.522, 5.816, 5.905], [-6.296, 2.181, 6.42], [-5.032, 4.358, 6.42], [-2.522, 0.0, 6.421], [-5.034, 0.0, 6.419], [-1.261, 6.537, 6.42], [-1.252, 2.177, 6.426], [-2.518, 4.363, 6.421], [-3.777, 2.179, 6.42], [-6.295, 2.181, 7.963], [-5.035, 4.364, 7.966], [-0.001, 0.002, 7.966], [-2.521, -0.001, 7.968], [-3.78, 2.181, 7.965], [-2.523, 4.361, 7.965], [-1.261, 2.18, 7.971], [-5.035, -0.0, 7.967], [-6.294, 0.728, 8.449], [-1.262, 5.088, 8.437], [-5.036, -1.454, 8.451], [-5.038, 2.911, 8.449], [-3.779, 5.088, 8.456], [-2.521, 2.908, 8.46], [-3.777, 0.728, 8.453], [-1.262, 0.724, 8.452], [-1.258, 5.091, 9.534], [-6.286, 0.738, 9.548], [-5.04, -1.462, 9.551], [-5.04, 2.918, 9.548], [-3.783, 5.081, 9.558], [-3.771, 0.726, 9.555], [-2.517, 2.915, 9.561], [-1.264, 0.72, 9.552], [-1.11, 4.979, 12.134], [-5.061, 3.09, 12.667], [-2.023, -0.186, 12.741], [-2.387, 3.695, 13.702], [-4.116, 0.972, 13.672], [-5.86, -2.008, 13.761], [-4.652, 5.005, 14.511], [-1.753, 1.409, 14.688], [-6.362, 2.185, 14.709], [-5.587, -0.185, 15.547], [-2.22, 5.556, 15.604], [-3.903, 2.654, 15.61], [-6.035, 3.908, 16.548], [-3.097, 0.26, 16.535], [-1.42, 3.171, 16.579], [-0.648, 0.803, 17.543], [-5.267, 1.516, 17.544], [-3.618, 4.441, 17.51], [-2.837, 2.046, 18.511], [-1.146, 4.968, 18.513], [-4.519, -0.851, 18.5], [-4.951, 3.277, 19.473], [-2.015, -0.359, 19.466], [-6.628, 0.369, 19.474], [-5.867, -2.007, 20.446], [-4.2, 0.898, 20.438], [-2.523, 3.813, 20.425], [-1.752, 1.427, 21.402], [-6.372, 2.149, 21.43], [-3.426, -1.469, 21.43]]}, "structure_relaxed_in_r2scan": {"lattice_angstrom": [[-1.259, 6.541, 0.0], [-6.294, -2.18, 0.0], [2.7, 0.213, 38.244]], "species": ["Si", "Si", "Si", "W", "W", "W", "Si", "Si", "Si", "Si", "Si", "Si", "H", "H", "H", "H", "H", "H", "H", "H", "C", "C", "C", "C", "C", "C", "C", "C", "C", "C", "C", "C", "C", "C", "C", "C", "C", "C", "C", "C", "C", "C", "C", "C", "C", "C", "C", "C", "C", "C", "C", "C", "C", "C", "C", "C", "C", "C", "C", "C", "C", "C", "C", "C", "C", "C", "C", "C", "C", "C", "C", "C", "C", "C", "C", "C", "C", "C", "C", "C", "C", "C", "C", "C", "C", "C", "C", "C", "C", "C", "C", "C", "C", "C", "C", "C", "C", "C", "C", "C", "C", "C", "C", "C", "C", "C", "C", "C", "C", "C", "C", "C", "C", "C", "C", "C", "C", "C", "C", "C", "C", "C", "C", "C", "C", "C", "C", "C", "C", "C", "C", "C", "C", "C", "C", "C", "C", "C", "C", "C", "C", "C", "C", "C", "C", "C", "C", "C", "C", "C", "C", "C", "C", "C", "C", "C", "C", "C", "C", "C", "C", "C", "C", "C", "H", "H", "H", "H", "H", "H", "H", "H", "Si", "Si", "Si", "Si", "Si", "Si", "W", "W", "W", "Si", "Si", "Si", "Si", "Si", "Si", "W", "W", "W", "Si", "Si", "Si", "Si", "Si", "Si", "W", "W", "W", "Si", "Si", "Si"], "cartesian_positions_angstrom": [[-6.598, 2.456, -15.842], [-2.026, 1.711, -15.812], [-3.67, -1.134, -15.811], [-4.172, 3.039, -14.932], [-5.894, 0.058, -14.931], [-2.522, 5.916, -14.909], [-1.59, 3.521, -13.984], [-6.276, 4.129, -13.99], [-3.624, 0.735, -13.997], [-0.191, 0.943, -12.82], [-3.35, 4.199, -12.821], [-2.196, -0.09, -12.396], [-6.299, 0.725, -9.56], [-1.26, 0.729, -9.558], [-5.031, 2.913, -9.558], [-1.261, 5.092, -9.562], [-3.772, 0.724, -9.556], [-3.779, 5.09, -9.557], [-2.519, 2.905, -9.561], [-5.036, -1.454, -9.56], [-6.295, 0.728, -8.458], [-1.261, 0.728, -8.457], [-5.039, 2.909, -8.457], [-3.776, 0.725, -8.454], [-3.777, 5.085, -8.457], [-1.26, 5.088, -8.46], [-2.519, 2.908, -8.459], [-5.038, -1.452, -8.458], [-1.26, 3.634, -7.972], [-6.298, 3.636, -7.97], [-3.778, 3.632, -7.97], [-3.777, -0.73, -7.971], [-5.036, 1.455, -7.971], [-2.519, 1.456, -7.968], [-2.519, 5.815, -7.971], [-6.297, -0.726, -7.972], [-1.258, 3.634, -6.424], [-2.521, 1.454, -6.42], [-6.295, 3.634, -6.422], [-3.779, -0.726, -6.424], [-3.776, 3.634, -6.423], [-5.037, 1.453, -6.423], [-2.52, 5.817, -6.424], [-6.297, -0.726, -6.425], [-6.294, 2.18, -5.908], [-5.038, -0.001, -5.911], [-5.036, 4.362, -5.912], [-1.261, 2.181, -5.911], [-2.521, -0.0, -5.91], [-3.78, 2.182, -5.909], [-6.296, -2.18, -5.912], [-2.517, 4.362, -5.912], [-6.296, 2.18, -4.365], [-2.518, 0.002, -4.368], [-5.036, 4.362, -4.37], [-5.035, -0.0, -4.368], [-1.262, 2.181, -4.369], [-6.295, -2.18, -4.37], [-2.519, 4.363, -4.369], [-3.779, 2.181, -4.367], [-5.037, -1.455, -3.855], [-6.296, 0.725, -3.856], [-3.779, 5.09, -3.856], [-3.777, 0.728, -3.854], [-5.038, 2.909, -3.855], [-1.261, 5.09, -3.854], [-1.259, 0.728, -3.854], [-2.521, 2.909, -3.855], [-5.036, -1.454, -2.313], [-6.294, 0.727, -2.313], [-3.777, 5.088, -2.313], [-3.777, 0.727, -2.313], [-5.036, 2.907, -2.313], [-1.259, 5.088, -2.313], [-1.259, 0.727, -2.313], [-2.518, 2.907, -2.313], [-3.777, -0.727, -1.799], [-5.036, 1.454, -1.799], [-2.518, 5.814, -1.799], [-2.518, 1.454, -1.799], [-3.777, 3.634, -1.799], [-6.294, 3.634, -1.799], [-6.294, -0.727, -1.799], [-1.259, 3.634, -1.799], [-3.777, -0.727, -0.257], [-5.036, 1.454, -0.257], [-2.518, 5.814, -0.257], [-2.518, 1.454, -0.257], [-3.777, 3.634, -0.257], [-6.294, 3.634, -0.257], [-6.294, -0.727, -0.257], [-1.259, 3.634, -0.257], [-2.518, 0.0, 0.257], [-3.777, 2.18, 0.257], [-6.294, -2.18, 0.257], [-1.259, 2.18, 0.257], [-2.518, 4.361, 0.257], [-5.036, 4.361, 0.257], [-5.036, 0.0, 0.257], [-6.294, 2.18, 0.257], [-2.518, 0.0, 1.799], [-3.777, 2.18, 1.799], [-6.294, -2.18, 1.799], [-1.259, 2.18, 1.799], [-2.518, 4.361, 1.799], [-5.036, 4.361, 1.799], [-5.036, 0.0, 1.799], [-6.294, 2.18, 1.799], [-1.259, 0.727, 2.313], [-2.518, 2.907, 2.313], [-5.036, -1.454, 2.313], [-6.294, 0.727, 2.313], [-1.259, 5.088, 2.313], [-3.777, 5.088, 2.313], [-3.777, 0.727, 2.313], [-5.036, 2.907, 2.313], [-1.255, 0.725, 3.856], [-2.515, 2.906, 3.855], [-5.033, -1.454, 3.854], [-6.291, 0.726, 3.855], [-1.256, 5.082, 3.853], [-3.776, 5.086, 3.852], [-3.774, 0.725, 3.854], [-5.037, 2.907, 3.856], [-6.297, 3.635, 4.368], [-2.517, 1.452, 4.368], [-1.257, 3.631, 4.369], [-3.775, -0.728, 4.366], [-3.776, 3.633, 4.369], [-6.292, -0.727, 4.37], [-5.033, 1.452, 4.368], [-2.515, 5.81, 4.366], [-6.293, 3.633, 5.91], [-1.259, 3.633, 5.91], [-2.515, 1.451, 5.91], [-3.775, -0.728, 5.908], [-3.776, 3.633, 5.911], [-5.034, 1.453, 5.91], [-6.294, -0.725, 5.912], [-2.515, 5.811, 5.908], [-6.293, 2.178, 6.421], [-5.034, 4.362, 6.424], [-2.516, -0.003, 6.422], [-5.034, -0.0, 6.423], [-1.259, 6.542, 6.419], [-1.259, 2.181, 6.426], [-2.518, 4.359, 6.423], [-3.775, 2.179, 6.418], [-6.294, 2.179, 7.967], [-5.031, 4.36, 7.972], [-0.001, 0.0, 7.966], [-2.516, -0.002, 7.97], [-3.774, 2.18, 7.965], [-2.518, 4.361, 7.97], [-1.257, 2.18, 7.974], [-5.033, -0.002, 7.971], [-6.291, 0.727, 8.458], [-1.258, 5.088, 8.448], [-5.035, -1.457, 8.455], [-5.034, 2.905, 8.456], [-3.775, 5.087, 8.462], [-2.517, 2.908, 8.459], [-3.774, 0.727, 8.456], [-1.259, 0.726, 8.457], [-1.255, 5.088, 9.549], [-6.287, 0.731, 9.559], [-5.037, -1.461, 9.556], [-5.034, 2.907, 9.556], [-3.777, 5.084, 9.563], [-3.767, 0.725, 9.557], [-2.511, 2.912, 9.561], [-1.264, 0.726, 9.558], [-1.067, 4.953, 12.229], [-5.044, 2.972, 12.689], [-1.997, -0.112, 12.662], [-2.379, 3.697, 13.737], [-4.104, 0.931, 13.762], [-5.849, -1.978, 13.755], [-4.642, 5.035, 14.517], [-1.733, 1.388, 14.736], [-6.343, 2.156, 14.769], [-5.587, -0.188, 15.577], [-2.205, 5.555, 15.628], [-3.889, 2.655, 15.66], [-6.024, 3.919, 16.561], [-3.107, 0.26, 16.554], [-1.423, 3.17, 16.616], [-0.644, 0.802, 17.566], [-5.263, 1.515, 17.588], [-3.618, 4.449, 17.542], [-2.85, 2.05, 18.54], [-1.155, 4.969, 18.539], [-4.52, -0.856, 18.531], [-4.961, 3.284, 19.497], [-2.026, -0.352, 19.484], [-6.636, 0.372, 19.5], [-5.87, -2.009, 20.455], [-4.209, 0.912, 20.471], [-2.539, 3.816, 20.454], [-1.758, 1.431, 21.428], [-6.389, 2.16, 21.461], [-3.443, -1.464, 21.456]]}}, {"contact_face": "(110)", "contact_strains_percent": [-3.2, -4.0], "area_angstrom2": 32.9, "formula": "C120H12Si24W12", "electron_barrier_eV": 4.7, "hole_barrier_eV": 0.6, "interface_energy_J_per_m2": 1.43, "k_mesh": [6, 4, 1], "largest_force_eV_per_angstrom": 0.234, "relaxation_settled": true, "thickest_mixed_layer_angstrom": 0.0, "contact_atoms": 36, "contact_atoms_over_3.6_angstrom_from_the_semiconductors": 36, "structure_from_the_learned_potential": {"lattice_angstrom": [[0.0, 4.361, 0.0], [-7.553, 0.0, 0.0], [3.123, 1.819, 38.276]], "species": ["Si", "Si", "Si", "Si", "W", "W", "W", "W", "Si", "Si", "Si", "Si", "H", "H", "H", "H", "H", "H", "C", "C", "C", "C", "C", "C", "C", "C", "C", "C", "C", "C", "C", "C", "C", "C", "C", "C", "C", "C", "C", "C", "C", "C", "C", "C", "C", "C", "C", "C", "C", "C", "C", "C", "C", "C", "C", "C", "C", "C", "C", "C", "C", "C", "C", "C", "C", "C", "C", "C", "C", "C", "C", "C", "C", "C", "C", "C", "C", "C", "C", "C", "C", "C", "C", "C", "C", "C", "C", "C", "C", "C", "C", "C", "C", "C", "C", "C", "C", "C", "C", "C", "C", "C", "C", "C", "C", "C", "C", "C", "C", "C", "C", "C", "C", "C", "C", "C", "C", "C", "C", "C", "C", "C", "C", "C", "C", "C", "C", "C", "C", "C", "C", "C", "C", "C", "C", "C", "C", "C", "H", "H", "H", "H", "H", "H", "Si", "Si", "Si", "Si", "W", "W", "W", "W", "Si", "Si", "Si", "Si", "Si", "Si", "W", "W", "Si", "Si", "Si", "Si", "W", "W", "Si", "Si"], "cartesian_positions_angstrom": [[-4.411, 3.291, -16.734], [-0.634, 1.11, -16.735], [-3.143, 1.095, -16.737], [-6.919, 3.275, -16.737], [-5.666, 1.104, -16.804], [-1.89, 3.284, -16.805], [-3.775, 2.191, -14.585], [0.002, 0.01, -14.585], [-5.048, 0.033, -14.369], [-1.271, 2.213, -14.37], [-2.504, -0.01, -14.364], [-6.281, 2.17, -14.363], [-3.776, 2.181, -11.617], [0.002, 4.359, -11.622], [-1.264, 2.194, -11.608], [-6.3, 2.177, -11.602], [-5.035, 4.36, -11.602], [-2.514, 4.37, -11.604], [-1.264, 2.184, -10.507], [-3.777, 2.18, -10.506], [-6.3, 2.179, -10.502], [-0.005, 4.36, -10.511], [-2.518, 0.004, -10.504], [-5.035, 4.354, -10.501], [-2.522, 2.911, -10.022], [-1.259, 0.731, -10.023], [-0.004, 2.908, -10.023], [-3.779, 0.728, -10.019], [-6.298, 0.722, -10.024], [-5.038, 2.898, -10.017], [-1.262, 0.726, -8.476], [-0.005, 2.906, -8.476], [-5.04, 2.906, -8.47], [-2.521, 2.907, -8.474], [-3.78, 0.727, -8.471], [-6.298, 0.728, -8.474], [-0.005, 1.452, -7.957], [-2.52, 1.453, -7.96], [-3.78, 3.632, -7.959], [-6.3, 3.633, -7.958], [-1.262, 3.634, -7.96], [-5.039, 1.453, -7.957], [-0.004, 1.454, -6.416], [-2.522, 1.453, -6.42], [-1.262, 3.637, -6.422], [-5.034, 1.454, -6.419], [-3.776, 3.629, -6.419], [-6.295, 3.633, -6.417], [-3.778, 2.178, -5.9], [-5.034, 4.36, -5.906], [-6.295, 2.178, -5.907], [-0.002, -0.001, -5.907], [-2.52, 4.36, -5.904], [-1.264, 2.184, -5.906], [-3.78, 2.178, -4.362], [-6.298, 2.185, -4.366], [-7.55, 0.003, -4.366], [-5.036, 0.002, -4.366], [-2.518, -0.006, -4.364], [-1.26, 2.18, -4.364], [-3.775, 0.723, -3.85], [-5.037, 2.909, -3.85], [-1.26, 0.725, -3.852], [-2.52, 2.903, -3.848], [-6.292, 0.732, -3.85], [-7.557, 2.911, -3.85], [-3.777, 0.727, -2.313], [-5.036, 2.907, -2.313], [-1.259, 0.727, -2.313], [-2.518, 2.907, -2.313], [-6.294, 0.727, -2.313], [-7.553, 2.907, -2.313], [-2.518, 1.454, -1.799], [-3.777, 3.634, -1.799], [0.0, 1.454, -1.799], [-1.259, 3.634, -1.799], [-5.036, 1.454, -1.799], [-6.294, 3.634, -1.799], [-2.518, 1.454, -0.257], [-3.777, 3.634, -0.257], [0.0, 1.454, -0.257], [-1.259, 3.634, -0.257], [-5.036, 1.454, -0.257], [-6.294, 3.634, -0.257], [-1.259, 2.18, 0.257], [-2.518, 4.361, 0.257], [-6.294, 2.18, 0.257], [0.0, 4.361, 0.257], [-3.777, 2.18, 0.257], [-5.036, 4.361, 0.257], [-1.259, 2.18, 1.799], [-2.518, 4.361, 1.799], [-6.294, 2.18, 1.799], [0.0, 4.361, 1.799], [-3.777, 2.18, 1.799], [-5.036, 4.361, 1.799], [0.0, 2.907, 2.313], [-1.259, 0.727, 2.313], [-5.036, 2.907, 2.313], [-6.294, 0.727, 2.313], [-2.518, 2.907, 2.313], [-3.777, 0.727, 2.313], [-0.003, 2.9, 3.85], [-1.261, 0.721, 3.848], [-5.035, 2.906, 3.85], [-6.295, 0.725, 3.85], [-2.518, 2.902, 3.849], [-3.776, 0.726, 3.85], [-1.26, 3.629, 4.364], [-6.298, 3.631, 4.364], [-3.775, 3.632, 4.363], [-5.036, 1.451, 4.362], [-7.556, 1.446, 4.358], [-2.516, 1.449, 4.363], [-6.294, 3.635, 5.907], [-3.774, 3.636, 5.907], [-5.034, 1.454, 5.905], [-1.26, 3.632, 5.908], [-0.002, 1.451, 5.9], [-2.519, 1.456, 5.902], [-5.036, 4.363, 6.422], [-7.553, 4.361, 6.422], [-3.774, 2.18, 6.418], [-6.296, 2.177, 6.414], [-1.261, 2.177, 6.418], [-2.517, 4.366, 6.421], [-6.292, 2.178, 7.962], [-1.26, 2.175, 7.963], [-3.776, 2.18, 7.963], [-5.036, 4.362, 7.966], [0.0, 4.357, 7.966], [-2.517, 4.362, 7.965], [-7.554, 2.902, 8.444], [-5.036, 2.907, 8.447], [-3.776, 0.726, 8.445], [-1.258, 0.723, 8.448], [-6.296, 0.726, 8.449], [-2.516, 2.907, 8.444], [-7.55, 2.902, 9.545], [-5.04, 2.905, 9.548], [-1.254, 0.724, 9.55], [-3.777, 0.725, 9.546], [-6.292, 0.728, 9.561], [-2.519, 2.906, 9.557], [-5.049, 2.905, 12.27], [-1.272, 0.724, 12.27], [-3.814, 0.763, 12.27], [-0.037, 2.944, 12.27], [-2.541, 2.924, 12.484], [-6.318, 0.743, 12.484], [-4.431, 1.835, 14.704], [-0.654, 4.015, 14.704], [-1.908, 1.826, 14.635], [-5.685, 4.007, 14.635], [-6.953, 1.842, 14.634], [-3.176, 4.022, 14.634], [-0.024, 2.921, 16.941], [-3.801, 0.74, 16.941], [-6.321, 0.744, 16.954], [-2.544, 2.924, 16.954], [-1.286, 0.746, 16.941], [-5.063, 2.926, 16.941], [-1.912, 1.829, 19.233], [-5.689, 4.01, 19.233], [-0.656, 4.013, 19.222], [-4.433, 1.832, 19.222], [-3.175, 4.015, 19.234], [-6.951, 1.835, 19.234]]}, "structure_relaxed_in_r2scan": {"lattice_angstrom": [[0.0, 4.361, 0.0], [-7.553, 0.0, 0.0], [3.125, 1.821, 38.426]], "species": ["Si", "Si", "Si", "Si", "W", "W", "W", "W", "Si", "Si", "Si", "Si", "H", "H", "H", "H", "H", "H", "C", "C", "C", "C", "C", "C", "C", "C", "C", "C", "C", "C", "C", "C", "C", "C", "C", "C", "C", "C", "C", "C", "C", "C", "C", "C", "C", "C", "C", "C", "C", "C", "C", "C", "C", "C", "C", "C", "C", "C", "C", "C", "C", "C", "C", "C", "C", "C", "C", "C", "C", "C", "C", "C", "C", "C", "C", "C", "C", "C", "C", "C", "C", "C", "C", "C", "C", "C", "C", "C", "C", "C", "C", "C", "C", "C", "C", "C", "C", "C", "C", "C", "C", "C", "C", "C", "C", "C", "C", "C", "C", "C", "C", "C", "C", "C", "C", "C", "C", "C", "C", "C", "C", "C", "C", "C", "C", "C", "C", "C", "C", "C", "C", "C", "C", "C", "C", "C", "C", "C", "H", "H", "H", "H", "H", "H", "Si", "Si", "Si", "Si", "W", "W", "W", "W", "Si", "Si", "Si", "Si", "Si", "Si", "W", "W", "Si", "Si", "Si", "Si", "W", "W", "Si", "Si"], "cartesian_positions_angstrom": [[-4.405, 3.278, -16.819], [-0.628, 1.098, -16.819], [-3.149, 1.104, -16.82], [-6.926, 3.284, -16.819], [-5.665, 1.101, -16.873], [-1.889, 3.281, -16.873], [-3.777, 2.19, -14.649], [-0.0, 0.01, -14.649], [-5.054, 0.043, -14.502], [-1.278, 2.223, -14.502], [-2.499, -0.023, -14.501], [-6.276, 2.158, -14.5], [-3.776, 2.182, -11.619], [0.006, 4.367, -11.624], [-1.264, 2.194, -11.614], [-6.297, 2.189, -11.615], [-5.028, 4.375, -11.614], [-2.505, 4.369, -11.61], [-1.261, 2.178, -10.512], [-3.778, 2.179, -10.508], [-6.299, 2.184, -10.513], [0.0, 4.361, -10.513], [-2.515, -0.002, -10.508], [-5.034, 4.362, -10.512], [-2.519, 2.904, -10.021], [-1.259, 0.725, -10.026], [-0.005, 2.908, -10.025], [-3.773, 0.723, -10.023], [-6.296, 0.728, -10.026], [-5.039, 2.906, -10.023], [-1.256, 0.727, -8.479], [0.0, 2.91, -8.476], [-5.036, 2.906, -8.475], [-2.516, 2.907, -8.472], [-3.779, 0.728, -8.474], [-6.294, 0.729, -8.476], [0.0, 1.456, -7.963], [-2.517, 1.45, -7.963], [-3.778, 3.632, -7.962], [-6.294, 3.636, -7.964], [-1.257, 3.636, -7.961], [-5.036, 1.455, -7.962], [-0.001, 1.456, -6.422], [-2.52, 1.452, -6.42], [-1.257, 3.637, -6.422], [-5.038, 1.453, -6.424], [-3.776, 3.63, -6.421], [-6.296, 3.634, -6.422], [-3.78, 2.177, -5.908], [-5.035, 4.36, -5.908], [-6.295, 2.181, -5.907], [0.0, 0.003, -5.91], [-2.517, 4.358, -5.907], [-1.261, 2.184, -5.908], [-3.779, 2.18, -4.367], [-6.3, 2.178, -4.364], [-7.551, 0.001, -4.368], [-5.032, -0.002, -4.363], [-2.514, 0.001, -4.365], [-1.263, 2.184, -4.364], [-3.773, 0.726, -3.85], [-5.04, 2.904, -3.851], [-1.255, 0.729, -3.851], [-2.524, 2.908, -3.85], [-6.292, 0.725, -3.85], [-7.556, 2.91, -3.85], [-3.777, 0.727, -2.313], [-5.036, 2.907, -2.313], [-1.259, 0.727, -2.313], [-2.518, 2.907, -2.313], [-6.294, 0.727, -2.313], [-7.553, 2.907, -2.313], [-2.518, 1.454, -1.799], [-3.777, 3.634, -1.799], [0.0, 1.454, -1.799], [-1.259, 3.634, -1.799], [-5.036, 1.454, -1.799], [-6.294, 3.634, -1.799], [-2.518, 1.454, -0.257], [-3.777, 3.634, -0.257], [0.0, 1.454, -0.257], [-1.259, 3.634, -0.257], [-5.036, 1.454, -0.257], [-6.294, 3.634, -0.257], [-1.259, 2.18, 0.257], [-2.518, 4.361, 0.257], [-6.294, 2.18, 0.257], [0.0, 4.361, 0.257], [-3.777, 2.18, 0.257], [-5.036, 4.361, 0.257], [-1.259, 2.18, 1.799], [-2.518, 4.361, 1.799], [-6.294, 2.18, 1.799], [0.0, 4.361, 1.799], [-3.777, 2.18, 1.799], [-5.036, 4.361, 1.799], [0.0, 2.907, 2.313], [-1.259, 0.727, 2.313], [-5.036, 2.907, 2.313], [-6.294, 0.727, 2.313], [-2.518, 2.907, 2.313], [-3.777, 0.727, 2.313], [-0.0, 2.907, 3.85], [-1.259, 0.727, 3.85], [-5.036, 2.908, 3.85], [-6.295, 0.726, 3.849], [-2.519, 2.907, 3.849], [-3.776, 0.726, 3.85], [-1.26, 3.633, 4.361], [-6.296, 3.634, 4.364], [-3.777, 3.632, 4.363], [-5.036, 1.452, 4.362], [-7.553, 1.454, 4.362], [-2.517, 1.454, 4.364], [-6.293, 3.635, 5.907], [-3.776, 3.635, 5.907], [-5.036, 1.456, 5.907], [-1.259, 3.635, 5.907], [-0.0, 1.454, 5.908], [-2.518, 1.456, 5.907], [-5.037, 4.363, 6.419], [-7.551, 4.36, 6.42], [-3.775, 2.181, 6.42], [-6.295, 2.182, 6.42], [-1.26, 2.181, 6.421], [-2.518, 4.363, 6.42], [-6.294, 2.183, 7.966], [-1.257, 2.182, 7.966], [-3.775, 2.183, 7.966], [-5.034, 4.364, 7.965], [-0.0, 4.361, 7.966], [-2.516, 4.364, 7.965], [-7.554, 2.908, 8.448], [-5.035, 2.909, 8.449], [-3.774, 0.728, 8.449], [-1.258, 0.73, 8.447], [-6.295, 0.729, 8.452], [-2.516, 2.911, 8.449], [-7.555, 2.909, 9.549], [-5.037, 2.902, 9.551], [-1.255, 0.736, 9.548], [-3.772, 0.727, 9.55], [-6.288, 0.731, 9.564], [-2.521, 2.912, 9.56], [-5.039, 2.891, 12.357], [-1.262, 0.71, 12.356], [-3.817, 0.774, 12.359], [-0.04, 2.955, 12.359], [-2.54, 2.923, 12.503], [-6.316, 0.742, 12.503], [-4.428, 1.833, 14.725], [-0.652, 4.013, 14.724], [-1.912, 1.835, 14.672], [-5.688, 4.016, 14.672], [-6.945, 1.83, 14.672], [-3.168, 4.01, 14.672], [-0.022, 2.921, 16.99], [-3.798, 0.74, 16.99], [-6.317, 0.742, 16.994], [-2.54, 2.922, 16.994], [-1.282, 0.744, 16.99], [-5.059, 2.924, 16.99], [-1.91, 1.83, 19.285], [-5.686, 4.011, 19.285], [-0.652, 4.012, 19.281], [-4.428, 1.832, 19.281], [-3.17, 4.014, 19.285], [-6.947, 1.833, 19.285]]}}, {"contact_face": "(101)", "contact_strains_percent": [4.9, -3.4], "area_angstrom2": 27.4, "formula": "C100H10Si18W8", "electron_barrier_eV": 4.82, "hole_barrier_eV": 0.47, "interface_energy_J_per_m2": 1.34, "rough_electron_barriers_at_the_semiconductors_upper_and_lower_faces_from_the_field_in_its_middle_eV": [4.91, 4.74], "k_mesh": [6, 4, 1], "largest_force_eV_per_angstrom": 0.151, "relaxation_settled": true, "thickest_mixed_layer_angstrom": 0.0, "contact_atoms": 26, "contact_atoms_over_3.6_angstrom_from_the_semiconductors": 26, "structure_from_the_learned_potential": {"lattice_angstrom": [[0.0, 4.361, 0.0], [-6.294, -2.18, 0.0], [1.907, 1.478, 39.001]], "species": ["Si", "Si", "W", "W", "Si", "Si", "Si", "H", "H", "H", "H", "H", "C", "C", "C", "C", "C", "C", "C", "C", "C", "C", "C", "C", "C", "C", "C", "C", "C", "C", "C", "C", "C", "C", "C", "C", "C", "C", "C", "C", "C", "C", "C", "C", "C", "C", "C", "C", "C", "C", "C", "C", "C", "C", "C", "C", "C", "C", "C", "C", "C", "C", "C", "C", "C", "C", "C", "C", "C", "C", "C", "C", "C", "C", "C", "C", "C", "C", "C", "C", "C", "C", "C", "C", "C", "C", "C", "C", "C", "C", "C", "C", "C", "C", "C", "C", "C", "C", "C", "C", "C", "C", "C", "C", "C", "C", "C", "C", "C", "C", "C", "C", "H", "H", "H", "H", "H", "Si", "Si", "Si", "W", "W", "Si", "Si", "Si", "Si", "W", "W", "Si", "Si", "Si", "Si", "W", "W", "Si", "Si"], "cartesian_positions_angstrom": [[-1.934, 3.494, -17.116], [-5.068, 2.36, -17.025], [-2.824, 1.318, -16.147], [-5.996, 0.181, -16.116], [-3.728, -0.815, -15.23], [-0.679, 0.191, -15.13], [-1.462, 2.28, -14.168], [-2.511, 0.008, -11.61], [-0.009, 4.356, -11.61], [-5.038, -0.001, -11.61], [-1.257, 2.175, -11.6], [-3.773, 2.183, -11.606], [-2.518, 0.002, -10.508], [-0.003, 4.36, -10.508], [-5.036, -0.001, -10.508], [-1.259, 2.178, -10.5], [-3.777, 2.18, -10.506], [-3.779, 0.727, -10.022], [-5.037, -1.454, -10.022], [-1.259, 0.726, -10.018], [-2.518, 2.907, -10.017], [0.0, 2.906, -10.021], [-5.036, -1.454, -8.476], [-1.257, 0.726, -8.475], [-3.78, 0.728, -8.476], [-6.294, 0.727, -8.476], [-2.52, 2.909, -8.471], [-1.258, 3.634, -7.961], [-5.038, 1.455, -7.962], [-2.517, 1.452, -7.96], [0.0, 1.454, -7.963], [-3.779, -0.725, -7.959], [-5.038, 1.454, -6.421], [-0.001, 1.454, -6.422], [-1.259, 3.633, -6.419], [-2.519, 1.451, -6.417], [-3.779, -0.727, -6.416], [-1.261, 2.179, -5.906], [-3.779, 2.178, -5.91], [-5.038, 0.001, -5.905], [-0.001, 4.361, -5.905], [-2.518, -0.002, -5.904], [-5.036, 0.001, -4.366], [-3.779, 2.18, -4.372], [-6.294, 2.183, -4.367], [-1.259, 2.179, -4.368], [-2.518, -0.001, -4.366], [-5.035, -1.453, -3.854], [-2.52, 2.906, -3.855], [-3.776, 0.727, -3.855], [-0.001, 2.909, -3.854], [-1.259, 0.726, -3.854], [-5.036, -1.454, -2.313], [-2.518, 2.907, -2.313], [-3.777, 0.727, -2.313], [0.0, 2.907, -2.313], [-1.259, 0.727, -2.313], [-3.777, -0.727, -1.799], [-1.259, 3.634, -1.799], [-2.518, 1.454, -1.799], [-5.036, 1.454, -1.799], [0.0, 1.454, -1.799], [-3.777, -0.727, -0.257], [-1.259, 3.634, -0.257], [-2.518, 1.454, -0.257], [-5.036, 1.454, -0.257], [0.0, 1.454, -0.257], [-2.518, 0.0, 0.257], [0.0, 4.361, 0.257], [-1.259, 2.18, 0.257], [-3.777, 2.18, 0.257], [-5.036, 0.0, 0.257], [-2.518, 0.0, 1.799], [0.0, 4.361, 1.799], [-1.259, 2.18, 1.799], [-3.777, 2.18, 1.799], [-5.036, 0.0, 1.799], [-1.259, 0.727, 2.313], [-5.036, -1.454, 2.313], [0.0, 2.907, 2.313], [-2.518, 2.907, 2.313], [-3.777, 0.727, 2.313], [-1.258, 0.727, 3.854], [-5.035, -1.454, 3.855], [-0.0, 2.906, 3.855], [-2.517, 2.906, 3.855], [-3.777, 0.727, 3.855], [-5.037, 1.453, 4.369], [-1.259, 3.634, 4.367], [-3.776, -0.728, 4.367], [-2.517, 1.452, 4.369], [-0.0, 1.453, 4.368], [-5.037, 1.455, 5.908], [-3.773, -0.728, 5.904], [-2.52, 1.457, 5.908], [-1.261, 3.631, 5.908], [0.002, 1.455, 5.906], [-3.779, 2.182, 6.42], [-5.032, 0.0, 6.415], [-2.519, 0.003, 6.419], [-1.258, 2.176, 6.424], [-6.296, 2.182, 6.42], [-3.776, 2.179, 7.966], [-5.032, -0.001, 7.963], [-2.519, -0.003, 7.964], [-1.257, 2.182, 7.972], [0.001, 4.36, 7.968], [-3.775, 0.727, 8.44], [-5.033, -1.453, 8.453], [-6.29, 0.725, 8.453], [-2.518, 2.906, 8.456], [-1.261, 0.725, 8.454], [-3.777, 0.738, 9.54], [-5.026, -1.452, 9.555], [-2.521, 2.91, 9.558], [-6.284, 0.715, 9.554], [-1.26, 0.719, 9.554], [-3.573, 0.621, 12.12], [-4.359, 2.734, 13.079], [-1.316, 3.748, 13.183], [-5.342, 0.572, 14.07], [-2.223, 1.612, 14.101], [0.026, 0.573, 14.981], [-3.11, -0.562, 15.073], [-4.029, 1.643, 15.987], [-0.853, 2.745, 16.016], [-1.786, 0.569, 17.019], [-4.935, -0.523, 17.005], [-2.702, 2.749, 17.993], [-5.847, 1.666, 17.992], [-3.583, 0.563, 18.966], [-0.434, 1.66, 18.963], [-1.353, -0.521, 19.938], [-4.496, -1.608, 19.951], [-2.281, 1.664, 20.941], [-5.403, 0.586, 20.97]]}, "structure_relaxed_in_r2scan": {"lattice_angstrom": [[0.0, 4.361, 0.0], [-6.294, -2.18, 0.0], [1.973, 1.454, 39.769]], "species": ["Si", "Si", "W", "W", "Si", "Si", "Si", "H", "H", "H", "H", "H", "C", "C", "C", "C", "C", "C", "C", "C", "C", "C", "C", "C", "C", "C", "C", "C", "C", "C", "C", "C", "C", "C", "C", "C", "C", "C", "C", "C", "C", "C", "C", "C", "C", "C", "C", "C", "C", "C", "C", "C", "C", "C", "C", "C", "C", "C", "C", "C", "C", "C", "C", "C", "C", "C", "C", "C", "C", "C", "C", "C", "C", "C", "C", "C", "C", "C", "C", "C", "C", "C", "C", "C", "C", "C", "C", "C", "C", "C", "C", "C", "C", "C", "C", "C", "C", "C", "C", "C", "C", "C", "C", "C", "C", "C", "C", "C", "C", "C", "C", "C", "H", "H", "H", "H", "H", "Si", "Si", "Si", "W", "W", "Si", "Si", "Si", "Si", "W", "W", "Si", "Si", "Si", "Si", "W", "W", "Si", "Si"], "cartesian_positions_angstrom": [[-1.951, 3.493, -17.611], [-5.105, 2.36, -17.522], [-2.842, 1.339, -16.619], [-6.023, 0.186, -16.6], [-3.759, -0.8, -15.761], [-0.72, 0.206, -15.583], [-1.402, 2.281, -14.541], [-2.515, 0.004, -11.618], [-0.001, 4.36, -11.619], [-5.043, 0.001, -11.617], [-1.258, 2.182, -11.613], [-3.777, 2.185, -11.619], [-2.519, 0.004, -10.516], [0.0, 4.362, -10.517], [-5.038, 0.002, -10.515], [-1.261, 2.182, -10.512], [-3.778, 2.183, -10.517], [-3.778, 0.729, -10.028], [-5.037, -1.451, -10.027], [-1.259, 0.727, -10.026], [-2.52, 2.912, -10.026], [-0.002, 2.909, -10.025], [-5.035, -1.453, -8.478], [-1.258, 0.728, -8.478], [-3.779, 0.728, -8.48], [-6.296, 0.726, -8.476], [-2.518, 2.907, -8.479], [-1.262, 3.636, -7.966], [-5.038, 1.454, -7.966], [-2.52, 1.454, -7.967], [-0.0, 1.453, -7.964], [-3.776, -0.725, -7.967], [-5.036, 1.456, -6.425], [0.0, 1.455, -6.423], [-1.26, 3.636, -6.425], [-2.518, 1.458, -6.426], [-3.777, -0.723, -6.426], [-1.26, 2.183, -5.91], [-3.778, 2.184, -5.91], [-5.037, 0.003, -5.909], [-0.002, 4.363, -5.91], [-2.519, 0.005, -5.911], [-5.036, 0.001, -4.367], [-3.777, 2.18, -4.367], [-6.294, 2.18, -4.368], [-1.26, 2.18, -4.367], [-2.518, -0.0, -4.368], [-5.037, -1.452, -3.854], [-2.519, 2.908, -3.853], [-3.778, 0.727, -3.853], [-0.002, 2.908, -3.854], [-1.26, 0.726, -3.854], [-5.036, -1.454, -2.313], [-2.518, 2.907, -2.313], [-3.777, 0.727, -2.313], [0.0, 2.907, -2.313], [-1.259, 0.727, -2.313], [-3.777, -0.727, -1.799], [-1.259, 3.634, -1.799], [-2.518, 1.454, -1.799], [-5.036, 1.454, -1.799], [0.0, 1.454, -1.799], [-3.777, -0.727, -0.257], [-1.259, 3.634, -0.257], [-2.518, 1.454, -0.257], [-5.036, 1.454, -0.257], [0.0, 1.454, -0.257], [-2.518, 0.0, 0.257], [0.0, 4.361, 0.257], [-1.259, 2.18, 0.257], [-3.777, 2.18, 0.257], [-5.036, 0.0, 0.257], [-2.518, 0.0, 1.799], [0.0, 4.361, 1.799], [-1.259, 2.18, 1.799], [-3.777, 2.18, 1.799], [-5.036, 0.0, 1.799], [-1.259, 0.727, 2.313], [-5.036, -1.454, 2.313], [0.0, 2.907, 2.313], [-2.518, 2.907, 2.313], [-3.777, 0.727, 2.313], [-1.259, 0.727, 3.853], [-5.035, -1.452, 3.854], [0.0, 2.909, 3.853], [-2.518, 2.909, 3.853], [-3.777, 0.729, 3.853], [-5.037, 1.456, 4.368], [-1.26, 3.635, 4.367], [-3.777, -0.724, 4.367], [-2.518, 1.455, 4.367], [-0.001, 1.455, 4.367], [-5.035, 1.454, 5.909], [-3.778, -0.726, 5.909], [-2.517, 1.453, 5.91], [-1.259, 3.634, 5.909], [-0.001, 1.453, 5.91], [-3.777, 2.182, 6.418], [-5.037, 0.002, 6.42], [-2.519, -0.001, 6.42], [-1.26, 2.181, 6.423], [-6.295, 2.179, 6.422], [-3.778, 2.182, 7.966], [-5.036, 0.001, 7.967], [-2.52, 0.002, 7.967], [-1.26, 2.182, 7.97], [0.0, 4.364, 7.97], [-3.778, 0.728, 8.452], [-5.034, -1.451, 8.458], [-6.294, 0.728, 8.458], [-2.52, 2.909, 8.458], [-1.261, 0.728, 8.458], [-3.78, 0.73, 9.554], [-5.027, -1.45, 9.56], [-2.527, 2.908, 9.56], [-6.288, 0.729, 9.56], [-1.266, 0.726, 9.56], [-3.657, 0.659, 12.314], [-4.344, 2.733, 13.338], [-1.299, 3.74, 13.512], [-5.334, 0.572, 14.354], [-2.217, 1.601, 14.372], [0.042, 0.578, 15.277], [-3.109, -0.554, 15.364], [-4.003, 1.639, 16.262], [-0.853, 2.743, 16.286], [-1.765, 0.563, 17.289], [-4.914, -0.53, 17.289], [-2.674, 2.748, 18.282], [-5.829, 1.657, 18.269], [-3.554, 0.555, 19.251], [-0.415, 1.645, 19.239], [-1.323, -0.531, 20.23], [-4.469, -1.618, 20.229], [-2.236, 1.65, 21.236], [-5.379, 0.573, 21.258]]}}], "notes_on_the_results": {"notes": ["at hole barriers under 0.59 eV the Fermi level is inside r²SCAN's own valence band, whose holes may hold the barrier up", "the search could add or remove atoms at the chemical potentials given, as if from a reservoir, and the interface energy includes what that gained; had the two crystals been their only source, with pure elements left over, the same cells would give 1.51 J/m², or less if those elements reacted in turn"]}, "run_times": ["structure search with the learned potential PET-MAD, 5 runs (136 to 276 atoms): 871 to 1,940 s each on 16 vCPUs (AMD EPYC, Intel Xeon).", "r²SCAN relaxation in our DFT code, 4 runs (136 to 276 atoms): 180 to 1,681 s each on 16 vCPUs (AMD EPYC, Intel Xeon).", "r²SCAN single point in our DFT code, 4 runs (136 to 276 atoms): 250 to 501 s each on 16 vCPUs (AMD EPYC, Intel Xeon)."]}